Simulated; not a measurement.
{"formula": "PtGe", "space_group": "Pnma", "property": "relaxed structure and ground state", "method": {"name": "LDA", "program": "dft", "in_general": "The crystal is relaxed with density functional theory in a plane-wave PAW code, using LDA, the local density approximation, with spin. DFT starts from a learned potential's guess (PET-MAD or PET-OMat) where that lies near the starting structure, and from the starting structure too where the guess goes far. A few collinear magnetic orders are tried wherever a moment survives, and the relaxation keeps the starting symmetry unless such an order lowers it. All this is at 0 K, for perfectly ordered crystals, without zero-point energy, spin–orbit coupling, a Hubbard U or long-range dispersion forces.", "caveats": ["Its PAW files were made for PBE, and in tests two programs' LDA formation energies typically differed by 0.01 eV per atom, and by 0.02 in oxides."]}, "structure": {"cell": {"a": 5.7, "b": 3.685, "c": 6.035}, "sites": [["Pt", "4c", -0.0008, 0.25, 0.1911], ["Ge", "4c", 0.3148, 0.25, 0.9112]], "relaxed_in": "LDA", "starting_structure": "a measured one from the Crystallography Open Database", "before_relaxation": {"space_group": "Pnma", "cell": {"a": 5.719, "b": 3.697, "c": 6.084}, "sites": [["Pt", "4c", 0.0005, 0.25, 0.1908], ["Ge", "4c", 0.315, 0.25, 0.91]]}}, "values": {"volume_Å3_per_atom": 15.84, "density_g_per_cm3": 14.03, "formation_energy_eV_per_atom": -0.506, "band_gap_eV": 0.0, "magnetic_order": "none"}, "measured": ["Measured at an unlisted temperature: a = 5.719 Å, b = 3.697 Å and c = 6.084 Å (Graeber et al., Acta Crystallographica B 29, 1991, 1973; COD 2107071). The relaxed volume is 1.5% smaller. In the measured cell, the relaxed fractional coordinates put every atom within 0.01 Å of its measured place."], "notes_on_the_results": {"notes": ["Relaxed PtGe: space group Pnma, 8 atoms in the primitive cell, 15.84 Å³ per atom, 14.03 g/cm³", "Neighbours: Pt has 6 Ge at 2.47 to 2.64 Å and 4 Pt (2 at 2.94 and 2 at 2.95 Å). Ge has 6 Pt at 2.47 to 2.64 Å. The shortest Ge–Ge distance is 3.00 Å.", "Formation energy: −0.506 eV per atom, from fcc Pt (space group Fm-3m) and Ge (space group Fd-3m).", "Magnetism: no moments. No lower state came from starting with parallel spins.", "Band gap (LDA): none, so it is a metal. Its electrons could fill whole bands, but these overlap the next by at least 1.49 eV. The density of states at the Fermi level, averaged over about 0.1 eV, is 0.24 per eV per atom."]}, "run_times": {"this_calculation": ["LDA single point, 5 runs (8 atoms): from 5 s (240 k-points, light settings) to 15 s (240 k-points, spin-polarised, light settings) on 4 vCPUs, summing to 52 s.", "LDA relaxation (8 atoms, 300 k-points, 6 steps): 23 s on 4 vCPUs (Intel Xeon).", "LDA single point with band energies (8 atoms, 350 k-points, bands at 310 k-points): 27 s on 4 vCPUs (Intel Xeon).", "Together these used 6.8 vCPU-minutes."]}}